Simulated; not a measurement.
{"formula": "FeSi4As4", "space_group": "P1", "property": "point defect", "of": {"defect": "Se on As's site", "site": ["As", "1a", 0.1617, 0.0223, 0.3142]}, "method": {"name": "HSE06 supercell at one k-point, with the atoms held where r²SCAN left them after a search in PBEsol, and corrected for its size", "program": "VASP 6.6.1, with our DFT code for the band gap and the permittivities, and pydefect 0.10.1 for the correction"}, "notes": ["This method can miss carriers that trap themselves on low-spin Co in its oxides, so it may miss one on Fe here, and a shallow level may in truth be deep.", "Only the nearest neighbours are listed, so longer bonds may be left out.", "A shallow level's depth isn't the hybrid's own, since the model takes its mass and permittivity from the study in r²SCAN. HSE06 may make the gap of a non-magnetic compound of Fe far too wide, as it does pyrite's by over 1 eV, so levels may lie nearer one edge or both than is given.", "The remaining notes are on the crystal's structure and ground state.", "r²SCAN puts the magnetic metals Cr, Fe and Co too low in energy beside many of their compounds, so one that has been made can seem unstable, most of all where that element is among its competing phases.", "The gap in r²SCAN is typically 20 to 30% too narrow, by our tests."], "structure": {"cell": {"a": 5.073, "b": 5.781, "c": 6.3, "alpha": 85.16, "beta": 68.42, "gamma": 70.17}, "sites": [["Fe", "1a", 0, 0, 0], ["Si", "1a", 0.2402, 0.3536, 0.4351], ["Si", "1a", 0.3345, 0.6206, 0.8926], ["Si", "1a", 0.6936, 0.7943, 0.2132], ["Si", "1a", 0.8551, 0.98, 0.7082], ["As", "1a", 0.1617, 0.0223, 0.3142], ["As", "1a", 0.3335, 0.2321, 0.7744], ["As", "1a", 0.6372, 0.4163, 0.1194], ["As", "1a", 0.7621, 0.6573, 0.5694]], "relaxed_in": "r²SCAN", "starting_structure": "a calculated one from the Alexandria database"}, "values": {"host_band_gap_eV": 1.75, "stable_charges": [1, 0], "transition_levels": [{"charges": "+1/0", "above_valence_band_eV": 1.71, "below_conduction_band_eV": 0.03, "kind": "shallow donor"}]}, "ground_state": {"method": "r²SCAN", "program": "our DFT code", "energy_above_hull_meV_per_atom": 82, "magnetic_order": "none"}, "notes_on_the_results": {"notes": ["Charges from +1 to −1 were calculated, in a supercell of 54 atoms whose images lie 9.8 Å apart. There, at one mean-value k-point, away from Γ, VASP relaxed 14 defect structures with PBEsol, and then, with r²SCAN, the best at each charge that the defect held. A relaxation stops, often at its first step in the second functional, once it is predicted to gain under 4 meV more in the first or 8 meV in the second, and that gain is counted. One that runs out of steps may have up to 50 meV left. The size correction (after Kumagai and Oba) uses a static permittivity of 18 to 21 by axis. Of three sites it is on the one that is lowest at a charge of +1, by 0.07 and 0.08 eV in PBEsol. Its other charges were started only there, and on another site its levels may differ. Of the four sites that As has, only three were calculated.", "VASP then ran HSE06 on three of the defect's structures and on the perfect cell, with the atoms held. Those are the states that were stable in r²SCAN or might become so, and the hybrid hasn't tested any other charge. The valence-band top is the perfect cell's highest level, moved by r²SCAN's step from its k-point to the true top, and the gap of 1.7 eV is HSE06's by our DFT code.", "As the Fermi level rises through the gap, the defect's charge goes from +1 to 0. (+1/0) is shallow: no deeper state of its electron was found, and a hydrogen-like model with a calculated band mass of 0.9 free-electron masses binds it by roughly 0.033 eV. No negative state was found to be stable in the gap (though the crossing (+1/−1) lies only 0.05 eV inside the conduction band).", "Counting from the valence-band top, the study from r²SCAN's energies, in the same gap, has (+1/0) shallow, about 0.033 eV from the conduction-band bottom by a hydrogen-like model.", "At a charge of +1, it has 3 Si at 2.33 to 2.53 Å and 1 Fe at 2.46 Å, where As had 3 Si at 2.32 to 2.44 Å and 1 Fe at 2.43 Å."], "on_the_method": {"known_error": "Twenty donors' levels were 0.13 eV from measured ones on average, but the eight deeper than 0.1 eV were 0.3 off and the worst 1.2."}}, "run_times": {"this_property": ["Our DFT code, r²SCAN single point (9 atoms, 75 k-points): 14 s on 4 vCPUs (AMD EPYC).", "Our DFT code, HSE06 single point with band energies (9 atoms, 120 k-points, bands at 8 k-points): 4.3 min on 16 vCPUs (AMD EPYC).", "Our DFT code, r²SCAN single point with band energies (9 atoms, 150 k-points, bands at 4 k-points): 14 s on 4 vCPUs (AMD EPYC).", "Our DFT code, r²SCAN DFPT Γ-point phonons, permittivity and Born charges with their ground state (9 atoms, 150 k-points, further k-points of its own for the field's response): 55 s on 16 vCPUs (AMD EPYC).", "pydefect, finite-size charge corrections, 15 runs: 2 to 4 s each on 4 vCPUs (AMD EPYC), summing to 35 s.", "Its runs, timed or not, include those on the perfect crystal, and the semilocal search for the defect's structures."]}}